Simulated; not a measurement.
{"material": "amorphous Si₆₈H₃₂ at 1.842 g/cm³", "family": "covalent amorphous films", "design": {"base": "Si", "second": "H", "second_percent": 32, "third": null, "third_percent": 0, "fourth": null, "fourth_percent": 0, "packing": 85}, "nominal_atomic_percent": {"H": 32.0, "Si": 68.0}, "method": "One cell of this glass, which learned potentials quenched from the melt and DFT then relaxed. One cell's values scatter about the glass's. Springs hindered gas molecules from forming while it was hot, and where there is Si they also hinder any O from bonding to C or H. The density is an input. So fast a quench leaves far more dangling bonds than a real film has, and the composition may really crystallise or unmix. VASP then calculated the cells in r²SCAN+rVV10 at one k-point, without spin. A cell counts as relaxed if no force is over 0.15 eV/Å. A learned potential proposes how the ions follow a strain or a field, and directions in which it slides are pinned. That can leave one cell's modulus a fifth too high. The moduli are Voigt's averages, an upper bound. Neighbours are counted within 0.4 Å of the sum of their covalent radii but not across four-membered rings, and their means are over the atoms other than hydrogen. The mean bond length averages each kind of bond's median, and leaves out bonds to hydrogen. The formation energy is from the elements' crystals and molecules, whose runs had their own cutoff and k-meshes, with no correction. The electrons' responses are plain r²SCAN's. The spectrum is of independent electrons on a finer mesh, with the empty bands raised by HSE06's shift. The index is at 633 nm, from ε∞ in a finite field, with that spectrum's dispersion. A defect's absorption can pull a cell's index below √ε∞.", "check_against_measurements": {"summary": "Against measurements on deposited films, at their measured densities, this method's mean error, and its root-mean-square error in a change, were: Young's modulus 15% high and 31% (9 cases, and 4 with no value); index 31% high and 76% (10 cases, and 7 with no value); dielectric constant κ 4% low and 23% (13 cases, and 1 with no value). Over amorphous materials of all sorts, they were 1% high and 2% for 50 bond lengths, and 1% high and 13% for 53 coordination numbers. The index did no better than predicting no change. No formation energy or thermal conductivity was compared.", "properties": {"Young's modulus": {"bar": "missed, with an error in a change of 31%, against a bar of 22% and 143% for predicting no change", "least_change_taken_as_resolved": "37%"}, "dielectric constant κ": {"bar": "missed, with an error in a change of 23%, against a bar of 15% and 40% for predicting no change", "least_change_taken_as_resolved": "27%"}, "mean bond length": {"bar": "missed, with an error in a change of 2.7% among films, against a bar of 2% and 22% for predicting no change", "least_change_taken_as_resolved": "4%"}, "mean coordination number": {"bar": "missed, with an error in a change of 13% (15% among films), against a bar of 10% and 69% for predicting no change", "least_change_taken_as_resolved": "17%"}}, "failed": {"refractive index": "an error in a change of 76%, against a bar of 3.5% and 18% for predicting no change"}}, "caution": "Some of these results are doubtful; see the notes after them.", "atoms_in_the_cell": {"H": 42, "Si": 89}, "density_g_per_cm3": 1.842, "youngs_modulus_gpa": 57.859, "mean_coordination": 4.0, "mean_bond_length_angstrom": 2.353, "formation_energy_ev_per_atom": 0.166, "pressure_gpa": -0.112, "bulk_modulus_gpa": 36.047, "shear_modulus_gpa": 23.472, "electronic_dielectric_constant": 7.93, "hse06_gap_between_levels_at_gamma_ev": 2.018, "failures": [], "structure_from_the_learned_potential": {"cubic_cell_side_angstrom": 13.184, "positions_angstrom": {"H": [[4.446, 2.442, 1.458], [5.697, 0.017, 11.065], [8.124, 0.207, 10.804], [0.939, 5.282, 1.408], [5.387, 8.204, 3.76], [12.297, 8.065, 11.281], [9.02, 4.257, 1.054], [1.7, 3.803, 3.687], [7.932, 5.361, 3.857], [6.696, 5.235, 0.922], [12.883, 6.881, 0.94], [8.499, 1.809, 12.232], [7.134, 2.759, 2.486], [1.487, 2.2, 11.312], [11.166, 2.94, 10.706], [12.13, 5.941, 4.685], [2.517, 6.129, 2.716], [12.768, 5.278, 8.402], [10.113, 2.859, 5.532], [9.632, 5.629, 7.296], [11.788, 2.785, 7.55], [7.908, 3.949, 11.817], [4.308, 3.95, 10.015], [0.382, 4.264, 10.451], [11.139, 3.075, 3.426], [3.58, 5.605, 8.45], [4.374, 1.844, 3.799], [6.235, 2.743, 4.941], [5.055, 5.716, 2.56], [3.016, 1.827, 12.84], [8.561, 1.518, 6.666], [8.805, 3.813, 8.297], [2.504, 3.998, 0.195], [2.178, 3.621, 9.111], [11.357, 4.549, 0.588], [0.364, 3.638, 5.671], [4.035, 1.496, 10.904], [6.269, 1.613, 7.311], [6.857, 5.028, 5.814], [0.738, 7.099, 5.845], [4.52, 4.095, 12.4], [12.418, 3.206, 2.292]], "Si": [[0.982, 0.882, 8.443], [6.438, 5.56, 7.141], [12.16, 6.58, 8.806], [3.084, 8.793, 0.887], [10.699, 2.072, 4.416], [7.386, 4.06, 8.69], [7.979, 7.015, 11.008], [10.088, 6.965, 2.452], [9.847, 6.904, 12.358], [10.642, 0.3, 9.153], [7.917, 6.754, 3.302], [1.274, 0.824, 4.502], [5.912, 13.039, 5.727], [8.126, 8.238, 5.131], [6.538, 8.671, 11.781], [11.705, 7.269, 4.152], [10.394, 8.305, 5.841], [3.451, 3.415, 6.315], [10.086, 5.272, 0.836], [7.546, 10.752, 11.786], [1.524, 10.592, 11.181], [8.953, 10.234, 9.849], [8.624, 8.035, 9.003], [0.308, 10.452, 9.184], [1.596, 3.12, 5.007], [11.125, 11.117, 9.065], [11.769, 6.677, 11.09], [4.583, 12.498, 0.682], [3.571, 7.842, 6.408], [6.508, 1.902, 8.753], [0.546, 10.158, 4.869], [4.054, 6.89, 11.179], [12.066, 1.316, 7.55], [11.359, 1.154, 0.123], [8.185, 0.381, 5.78], [0.425, 5.325, 11.49], [12.789, 8.375, 0.905], [0.761, 12.437, 12.206], [1.715, 11.946, 7.753], [10.471, 8.565, 0.776], [13.063, 2.483, 1.179], [3.509, 1.388, 0.98], [10.224, 6.944, 7.686], [1.058, 4.317, 0.296], [0.638, 1.103, 10.767], [0.69, 8.156, 8.777], [4.93, 8.762, 10.034], [8.666, 11.436, 6.487], [8.36, 11.957, 0.415], [1.275, 8.342, 6.487], [5.435, 11.907, 11.754], [4.008, 8.503, 4.256], [1.483, 1.06, 2.165], [0.305, 8.524, 3.171], [1.334, 8.728, 12.521], [9.919, 11.454, 3.461], [4.998, 7.734, 0.076], [9.143, 0.549, 3.68], [6.551, 12.609, 1.873], [3.782, 12.228, 8.836], [7.975, 10.454, 4.501], [9.009, 1.1, 0.249], [2.439, 7.612, 2.808], [4.967, 1.993, 5.161], [1.759, 7.13, 10.841], [10.716, 10.483, 6.81], [5.462, 11.422, 7.505], [3.093, 10.984, 1.725], [10.241, 10.856, 1.203], [4.102, 5.594, 7.052], [3.786, 10.738, 10.597], [4.32, 1.286, 9.463], [6.107, 6.352, 1.718], [2.687, 2.481, 8.301], [12.069, 12.124, 0.446], [12.263, 0.59, 5.317], [7.576, 11.524, 8.493], [1.075, 12.169, 1.314], [7.7, 1.427, 2.114], [2.115, 11.876, 5.317], [11.752, 11.478, 5.024], [8.239, 0.392, 9.332], [7.202, 4.835, 10.853], [3.818, 10.829, 3.987], [6.025, 11.614, 3.905], [7.076, 7.832, 7.225], [11.556, 1.516, 10.991], [5.15, 9.043, 7.676], [4.898, 4.742, 11.118]]}}, "structure_relaxed_by_dft": {"cubic_cell_side_angstrom": 13.184, "positions_angstrom": {"H": [[4.46, 2.438, 1.455], [5.713, 0.023, 11.063], [8.126, 0.205, 10.822], [0.918, 5.292, 1.406], [5.395, 8.196, 3.717], [12.288, 8.086, 11.282], [9.024, 4.246, 1.051], [1.686, 3.794, 3.695], [7.931, 5.343, 3.827], [6.747, 5.254, 0.883], [12.892, 6.873, 0.959], [8.488, 1.804, 12.223], [7.139, 2.745, 2.543], [1.515, 2.211, 11.306], [11.159, 2.945, 10.699], [12.145, 5.936, 4.689], [2.508, 6.114, 2.687], [12.787, 5.281, 8.4], [10.115, 2.85, 5.537], [9.625, 5.629, 7.308], [11.768, 2.795, 7.536], [7.907, 3.947, 11.831], [4.324, 3.92, 10.022], [0.345, 4.244, 10.442], [11.152, 3.08, 3.424], [3.571, 5.634, 8.475], [4.338, 1.811, 3.822], [6.226, 2.749, 4.94], [5.082, 5.699, 2.532], [2.993, 1.848, 12.837], [8.576, 1.519, 6.68], [8.804, 3.808, 8.313], [2.501, 4.009, 0.189], [2.155, 3.637, 9.131], [11.369, 4.542, 0.582], [0.358, 3.628, 5.698], [4.044, 1.503, 10.919], [6.269, 1.608, 7.307], [6.853, 5.02, 5.821], [0.726, 7.089, 5.844], [4.499, 4.111, 12.417], [12.441, 3.229, 2.315]], "Si": [[0.97, 0.895, 8.435], [6.441, 5.559, 7.152], [12.164, 6.579, 8.804], [3.091, 8.793, 0.873], [10.715, 2.075, 4.415], [7.383, 4.056, 8.705], [7.973, 7.012, 11.011], [10.099, 6.964, 2.458], [9.841, 6.899, 12.368], [10.64, 0.308, 9.153], [7.917, 6.745, 3.289], [1.298, 0.828, 4.512], [5.926, 13.044, 5.726], [8.121, 8.232, 5.117], [6.542, 8.684, 11.772], [11.712, 7.263, 4.154], [10.39, 8.307, 5.838], [3.459, 3.421, 6.332], [10.094, 5.264, 0.849], [7.551, 10.76, 11.794], [1.526, 10.592, 11.185], [8.956, 10.222, 9.86], [8.619, 8.028, 9.004], [0.307, 10.458, 9.182], [1.594, 3.122, 5.027], [11.123, 11.121, 9.073], [11.767, 6.688, 11.093], [4.576, 12.508, 0.671], [3.585, 7.837, 6.385], [6.5, 1.892, 8.751], [0.544, 10.153, 4.87], [4.04, 6.901, 11.156], [12.054, 1.328, 7.542], [11.361, 1.151, 0.132], [8.204, 0.381, 5.792], [0.405, 5.312, 11.475], [12.788, 8.371, 0.903], [0.745, 12.444, 12.189], [1.699, 11.952, 7.757], [10.466, 8.567, 0.779], [13.056, 2.489, 1.192], [3.502, 1.4, 0.974], [10.222, 6.946, 7.685], [1.05, 4.318, 0.296], [0.658, 1.114, 10.768], [0.688, 8.16, 8.768], [4.938, 8.763, 10.017], [8.666, 11.437, 6.496], [8.362, 11.967, 0.424], [1.281, 8.329, 6.479], [5.432, 11.911, 11.746], [4.019, 8.494, 4.228], [1.486, 1.072, 2.173], [0.309, 8.521, 3.166], [1.334, 8.718, 12.516], [9.913, 11.447, 3.463], [5.009, 7.736, 0.063], [9.158, 0.54, 3.686], [6.547, 12.612, 1.87], [3.77, 12.223, 8.836], [7.969, 10.451, 4.509], [9.005, 1.1, 0.246], [2.437, 7.597, 2.792], [4.962, 1.986, 5.172], [1.743, 7.125, 10.811], [10.711, 10.484, 6.818], [5.472, 11.429, 7.515], [3.087, 10.989, 1.705], [10.238, 10.855, 1.207], [4.102, 5.599, 7.076], [3.789, 10.728, 10.604], [4.309, 1.284, 9.472], [6.13, 6.354, 1.689], [2.675, 2.497, 8.32], [12.077, 12.103, 0.429], [12.277, 0.584, 5.308], [7.581, 11.52, 8.506], [1.077, 12.188, 1.304], [7.699, 1.427, 2.124], [2.119, 11.879, 5.324], [11.752, 11.477, 5.026], [8.239, 0.394, 9.348], [7.189, 4.835, 10.873], [3.817, 10.824, 3.978], [6.023, 11.614, 3.899], [7.078, 7.834, 7.218], [11.566, 1.528, 10.992], [5.154, 9.049, 7.661], [4.883, 4.744, 11.124]]}}, "notes_on_the_results": {"known_limit": "A later test found that the cells of amorphous Si₆₈H₃₂ at 1.842 g/cm³ (a packing of 85) have partly unmixed. On average, Si is 88% of the atoms in a cell's richer half and 50% in the other, where a random mix would give about 75% and 61%. The means over the cells may therefore depend on their size, and needn't be a uniform film's. "}, "run_times": ["melt and quenches on learned NEPs in LAMMPS, and an anneal on PET-MAD-S 1.6, 6 runs (131 to 132 atoms): 2,768 to 7,304 s each on 4 vCPUs (AMD EPYC, Intel Xeon).", "r²SCAN+rVV10 relaxation in VASP, 6 runs (131 to 132 atoms): 232 to 776 s each on 16 vCPUs (AMD EPYC, Intel Xeon).", "r²SCAN response to a field in VASP, with no result, 2 runs: 47 to 70 s each on 16 vCPUs (AMD EPYC, Intel Xeon).", "r²SCAN+rVV10 elastic constants in VASP, 6 runs (131 to 132 atoms): 637 to 1,149 s each on 16 vCPUs (AMD EPYC, Intel Xeon).", "HSE06 levels in VASP, 4 runs (131 atoms): 90 to 127 s each on 16 vCPUs (AMD EPYC, Intel Xeon).", "r²SCAN optical spectrum in VASP, 4 runs (131 atoms): 322 to 640 s each on 16 vCPUs (AMD EPYC, Intel Xeon).", "r²SCAN response to a field in VASP, 2 runs (131 atoms): 432 to 1,283 s each on 16 vCPUs (AMD EPYC, Intel Xeon).", "r²SCAN+rVV10 force constants in VASP, 2 runs (131 atoms): 404 to 622 s each on 16 vCPUs (AMD EPYC, Intel Xeon)."]}